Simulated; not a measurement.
{"formula": "ErCoSn", "space_group": "Pnma", "property": "electric field gradients and quadrupole couplings", "method": {"name": "r²SCAN", "program": "our DFT code", "known_error": "In our tests on 74 crystals, none a known magnet or with a U, 83 quadrupole couplings lay typically 10% from the measured ones, but small ones can be far off, and in four salts with nearly degenerate d orbitals Fe's Mössbauer splittings were mostly 1.6 to 3 times too large."}, "notes": ["The gradients are for atoms at rest. Vzz is the tensor's principal value of largest size. A coupling is the size of eQVzz/h, for the isotope's tabulated quadrupole moment Q (Stone, IAEA, INDC(NDS)-0833, 2021).", "Spin–orbit coupling is left out, which can move the gradients at and beside Sn. In our tests it moved some heavy elements' by next to nothing, and Bi's in Bi₂Se₃ by over half.", "The gradients are those of the magnetic state, whose order, uneven filling of the orbitals or slight distortion can give a site a gradient or an asymmetry that the structure's symmetry forbids. Where it makes a site's atoms differ, the largest is given. An NQR line leaves out the hyperfine field of that order, which would split it.", "In our tests on five metals of lanthanides with 4f in the core, each relaxed in both codes, our DFT code's and VASP's gradients at atoms other than the lanthanide and Pt differed by up to a quarter, and small ones and their asymmetries by more.", "Any hyperfine field from the 4f moments of Er is left out.", "The remaining notes are on the crystal's structure and ground state.", "Er is calculated as trivalent, with its 4f electrons held in the core, so their moment and levels are left out. Its PAW file is pslibrary's, regenerated with an added f projector that was set by agreement with VASP.", "r²SCAN puts the magnetic metals Cr, Fe and Co too low in energy beside many of their compounds, so one that has been made can seem unstable, most of all where that element is among its competing phases.", "A non-collinear magnetic order, of which none was calculated, may be lower.", "The ground state's values with spin–orbit coupling are our DFT code's without it, plus the changes that VASP finds in r²SCAN, since our DFT code can't add it with our PAW files that hold 4f electrons in the core.", "r²SCAN can give a metal moments that are too large, or that the real one lacks, and can choose the wrong order."], "caution": "Some of these results are doubtful; see the notes after them.", "values": {"sites": {"Er": {"Vzz_1e21_V_per_m2": null}, "Co": {"Vzz_1e21_V_per_m2": 4.02, "asymmetry": 0.41, "Vzz_axis": "at 89° to its shortest bond (to Sn)", "isotope": "59Co", "quadrupole_coupling_size_MHz": 40.8, "highest_NQR_line_MHz": 8.59}, "Sn": {"Vzz_1e21_V_per_m2": 5.78, "asymmetry": 0.52}}}, "structure": {"cell": {"a": 7.245, "b": 4.557, "c": 7.416}, "sites": [["Er", "4c", 0.023, 0.25, 0.2136], ["Co", "4c", 0.3422, 0.25, 0.9342], ["Sn", "4c", 0.2107, 0.25, 0.6024]], "relaxed_in": "r²SCAN", "starting_structure": "a calculated one from the Materials Project"}, "ground_state": {"method": "r²SCAN", "program": "our DFT code", "energy_above_hull_meV_per_atom": 27, "magnetic_order_without_4f_moments": "antiferromagnetic"}, "notes_on_the_results": {"notes": ["In 10²¹ V/m², Vzz comes out as −8.22 (asymmetry 0.60) at Er. That isn't given as a value, since the 4f electrons are frozen as a round shell, which leaves out their own gradient.", "By Löwdin's projections, Co's d orbitals hold 7.82 electrons, and dxy + dx²−y² − (dxz + dyz)/2 − dz² is +0.07, with z along the axis of Vzz. These counts move charge from anions to cations, so they compare only between sites with like neighbours, and to about 0.03 electron. A positive imbalance makes Vzz more positive, but uneven p orbitals, which aren't counted, often outweigh it.", "At Sn, a coarser mesh of k-points may change the gradient by up to a quarter, or by 0.04 × 10²¹ V/m² where it is small.", "The remaining notes are on the crystal's structure and ground state.", "Learned potentials relaxed some other structures of this formula and put them higher, and DFT didn't calculate them, so one may still be lower."]}, "run_times": {"this_property": ["Our DFT code, r²SCAN single point with electric field gradients, 2 runs (12 atoms, spin-polarised): 89 s (350 k-points) and 1.8 min (720 k-points) on 16 vCPUs (AMD EPYC).", "Our DFT code, r²SCAN single point (12 atoms, 350 k-points, spin-polarised): 98 s on 16 vCPUs (AMD EPYC).", "Together these used 78 vCPU-minutes."]}}